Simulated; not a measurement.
{"formula": "La2FeAlO6", "space_group": "R-3", "property": "magnetocrystalline anisotropy and orbital moments", "method": {"name": "r²SCAN with spin–orbit coupling, in the projected form, by second variation", "program": "dft", "known_error": "On insulators with first-row d³ or high-spin d⁵ ions in our tests, it missed the measured anisotropy by up to 0.35 meV per magnetic atom. On eight of those in the DFT code, second variation missed by up to 0.13 meV, which was half of that crystal's measured value, and gave the wrong sign for one with a tiny anisotropy. r²SCAN has no unique form for spins that can tilt. On 60 random magnets with small cells, in the DFT code but with older PAW data and coarser k-meshes, the spin–orbit part in its multicollinear form, which we trust less, differed from the projected form's by a median of 21%, and had the other sign for 6. In the projected form, second variation came within 10% of self-consistent runs for 56 of the 58 of those that had both."}, "notes": ["These values belong to the calculated collinear order, which may well not be the real one, and another order would have others.", "The anisotropy is for 0 K, and includes the dipolar energy. We haven't tested the orbital moments against measurements.", "The remaining notes are on the crystal's structure and ground state.", "In our tests on oxides, the gap in r²SCAN with a U missed measured ones by 0.5 eV on average, and was about as often too wide as too narrow.", "r²SCAN+U can choose the wrong magnetic order, or give one to a crystal that really has none."], "caution": "Some of these results are doubtful; see the notes after them.", "structure": {"cell": {"a": 5.491, "c": 13.294}, "sites": [["La", "6c", 0, 0, 0.2504], ["Fe", "3a", 0, 0, 0], ["Al", "3b", 0, 0, 0.5], ["O", "18f", 0.01, 0.4496, 0.2481]], "relaxed_in": "r²SCAN+U (U = 2.5 eV on Fe)", "starting_structure": "a calculated one, made by putting other elements into a structure from the Materials Project or the Crystallography Open Database and relaxing it with the learned potential PET-OMat"}, "values": {"anisotropy_constant_MJ_per_m3": 0.033, "anisotropy_energy_meV_per_magnetic_atom": 0.024, "easy_axis": "[1 0.92 0]", "hard_axis": "[0.56 −0.65 1]", "direction_is_clear_of_the_known_error": false, "orbital_moments_μB": {"spins along [1 0.92 0]": {"Fe": 0.016}, "spins along [−0.76 1 0.27]": {"Fe": 0.016}}}, "ground_state": {"method": "r²SCAN+U", "program": "dft", "energy_above_hull_meV_per_atom": 21, "magnetic_order": "antiferromagnetic"}, "notes_on_the_results": {"notes": ["In the calculated order, spins are opposed in 2/3 of the Fe–Fe pairs at 5.45 Å and in 2/3 at 5.49 Å. The real crystal's pattern can be another.", "Spin–orbit coupling is added to the collinear state by second variation. In r²SCAN the spin moments within atomic spheres are Fe ±3.92, O ±0.11 μB. This calculation leaves out the U, so its moments and gap differ from the ground state's. Without spin–orbit coupling, and on a rough k-mesh, the gap is about 1.7 eV.", "The easiest direction comes out as [1 0.92 0]. Spins along [−0.76 1 0.27] cost 0.0239 meV per magnetic atom more, and along [0.56 −0.65 1], the hardest, 0.0951. The barrier between the first two is K = 0.0331 MJ/m³. K is less than semilocal functionals usually miss by in an insulator, so which direction is easier isn't settled. The order has less symmetry than the crystal, and this is for the domain whose spins are reversed by the shortest step along [211] and kept by that along [1 −1 −1].", "In meV per magnetic atom, the energy along [−0.76 1 0.27] less that along [1 0.92 0] is made of +0.0137 from spin–orbit coupling in second variation and +0.0101 from the dipolar fields between the atoms (without a sample's shape). Half the change in each element's spin–orbit energy is La +0.0044, Fe +0.0097, Al +0.0001, O −0.0005. That splits what two elements cause together equally between them, and would add up to the first part if second order were exact.", "Orbital moments are means over a site's atoms, projected on orthogonalised (Löwdin) atomic orbitals, in second variation, and positive where parallel to the atom's spin.", "The dipolar part is summed over the spin density of the run without spin–orbit coupling. It leaves out each atom's field on itself, taking an atom to be all the points that lie nearest to it. With touching spheres as the atoms, it would be +0.0099 meV per magnetic atom, in place of +0.0101.", "In its projected form, r²SCAN sees the spin density only along the direction that is being tested, so a tilt of the spins away from that direction has no exchange field.", "The finest k-mesh has 384 points, with a smearing of 0.05 eV. The directions are compared by their free energies at that smearing. The PAW data and the cutoff, of 594 eV, are the defaults of the DFT code."]}, "run_times": {"this_property": ["r²SCAN single point (20 atoms, 48 k-points, spin-polarised): 48 s on 4 vCPUs (Intel Xeon).", "NumPy and SciPy, dipolar sum over the spin density: 17 s on 4 vCPUs (Intel Xeon).", "r²SCAN single point with force-theorem magnetic anisotropy, continued from the converged state, 2 runs (20 atoms, 48 k-points, spin-polarised): 3.5 min and 14 min (384-point k-mesh for the non-self-consistent bands) on 4 vCPUs (Intel Xeon).", "Together these used 72 vCPU-minutes."]}}